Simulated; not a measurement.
{"formula": "BaMgGa4", "space_group": "P6/mmm", "property": "Bader charges", "method": {"name": "r²SCAN, with Bader's analysis of the density", "program": "our DFT code", "known_error": "In our tests on over 100 crystals, our DFT code's and VASP's mean charges of an element differed by 0.01 e in the median, and by about 0.3 e at most, in perchlorates, where our DFT code's match a calculation with all the electrons."}, "notes": ["A Bader charge is not an oxidation state: in a salt it's usually smaller, and in an alloy it also counts how the atoms share the space.", "Our own script averages the atoms' charges, and gives any maximum of the density on a bond between two like atoms of a non-metal or metalloid to those atoms.", "Electrons between the atoms, as in an electride, count as an atom's unless the density has a maximum there.", "The remaining notes are on the crystal's structure and ground state.", "The crystal lies 56 meV per atom above another structure of this formula, one from Alexandria in space group Pbam."], "values": {"mean_charges_e": {"Ba": 1.17, "Mg": 1.52, "Ga": -0.67}, "mean_basin_volumes_Å3": {"Ba": 29.2, "Mg": 7.1, "Ga": 25.2}}, "structure": {"cell": {"a": 4.554, "c": 7.644}, "sites": [["Ba", "1a", 0, 0, 0], ["Mg", "1b", 0, 0, 0.5], ["Ga", "4h", "1/3", "2/3", 0.3144]], "relaxed_in": "r²SCAN", "starting_structure": "a calculated one from the Alexandria database"}, "ground_state": {"method": "r²SCAN", "program": "our DFT code", "energy_above_hull_meV_per_atom": 56, "magnetic_order": "none"}, "run_times": {"this_property": ["Our DFT code, r²SCAN single point with Bader charges (6 atoms, 847 k-points): 16 s on 4 vCPUs (Intel Xeon)."]}}